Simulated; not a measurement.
{"formula": "LaInS3", "space_group": "Pnma", "property": "infrared spectrum", "method": {"name": "r²SCAN, from the harmonic vibrations at Γ and the Born charges", "program": "dft", "known_error": "In our tests of r²SCAN on 200 measured infrared and Raman lines of 41 crystals, half of the frequencies were within 1.6% and nine in ten within 7%, soft ones worst, but no intensity was compared with a measurement."}, "notes": ["By symmetry, the optical modes are 10Ag + 5B1g + 10B2g + 5B3g, seen in Raman spectra alone; 9B1u + 4B2u + 9B3u, seen in infrared spectra alone; and 5Au, seen in neither.", "Only a few kinds of bond are examined in naming a mode's motion, so it may also stretch others.", "The lines are at their harmonic, transverse frequencies. Stability away from Γ wasn't calculated. Intensities are areas, averaged over directions and for a mole of the formula as it's written. A relative one has the largest as 100, and is null where symmetry forbids the line. Brackets give the direction of the field that is absorbed. Only the main shares of the kinetic energy are given.", "The remaining notes are on the crystal's structure and ground state.", "The gap in r²SCAN is typically 20 to 30% too narrow, by our tests."], "caution": "Some of these results are doubtful; see the notes after them.", "structure": {"cell": {"a": 8.061, "b": 4.034, "c": 13.656}, "sites": [["La", "4c", 0.0942, 0.25, 0.1692], ["In", "4c", 0.3387, 0.25, 0.9414], ["S", "4c", 0.1824, 0.25, 0.783], ["S", "4c", 0.3491, 0.25, 0.5118], ["S", "4c", 0.4756, 0.25, 0.1151]], "relaxed_in": "r²SCAN", "starting_structure": "a calculated one from the Open Quantum Materials Database"}, "values": {"infrared_active_lines": 22, "strongest_line_cm-1": 163, "its_intensity_km_per_mol": 660, "total_intensity_km_per_mol": 2858, "highest_polar_longitudinal_frequency_cm-1": 324, "lines": [{"frequency_cm-1": 55, "symmetry": "Ag", "relative_intensity": null, "raman_active": true, "kinetic_energy": "La 70%, In 19%"}, {"frequency_cm-1": 56, "symmetry": "Au", "relative_intensity": null, "raman_active": false, "kinetic_energy": "In 67%, La 17%, S 16%"}, {"frequency_cm-1": 57, "symmetry": "B1u (∥ c)", "relative_intensity": 0, "raman_active": false, "kinetic_energy": "In 57%, S 25%, La 18%"}, {"frequency_cm-1": 63, "symmetry": "B1g", "relative_intensity": null, "raman_active": true, "kinetic_energy": "La 72%"}, {"frequency_cm-1": 72, "symmetry": "Ag", "relative_intensity": null, "raman_active": true, "kinetic_energy": "La 58%, In 36%"}, {"frequency_cm-1": 73, "symmetry": "B1g", "relative_intensity": null, "raman_active": true, "kinetic_energy": "In 73%, La 17%"}, {"frequency_cm-1": 74, "symmetry": "B2u (∥ b)", "relative_intensity": 0, "raman_active": false, "kinetic_energy": "In 51%, La 43%"}, {"frequency_cm-1": 75, "symmetry": "B3g", "relative_intensity": null, "raman_active": true, "kinetic_energy": "In 84%"}, {"frequency_cm-1": 79, "symmetry": "Au", "relative_intensity": null, "raman_active": false, "kinetic_energy": "La 77%, In 20%"}, {"frequency_cm-1": 80, "symmetry": "B3u (∥ a)", "relative_intensity": 2, "raman_active": false, "kinetic_energy": "La 75%, In 20%"}, {"frequency_cm-1": 81, "symmetry": "B3g", "relative_intensity": null, "raman_active": true, "kinetic_energy": "La 93%"}, {"frequency_cm-1": 84, "symmetry": "B2g", "relative_intensity": null, "raman_active": true, "kinetic_energy": "In 62%, La 22%, S 16%"}, {"frequency_cm-1": 97, "symmetry": "B2g", "relative_intensity": null, "raman_active": true, "kinetic_energy": "La 64%, In 32%"}, {"frequency_cm-1": 100, "symmetry": "B3u (∥ a)", "relative_intensity": 3, "raman_active": false, "kinetic_energy": "La 40%, In 39%, S 22%"}, {"frequency_cm-1": 116, "symmetry": "B3u (∥ a)", "relative_intensity": 3, "raman_active": false, "kinetic_energy": "In 54%, La 29%, S 17%"}, {"frequency_cm-1": 118, "symmetry": "B1u (∥ c)", "relative_intensity": 24, "raman_active": false, "kinetic_energy": "La 63%, In 21%, S 15%"}, {"frequency_cm-1": 122, "symmetry": "B2g", "relative_intensity": null, "raman_active": true, "kinetic_energy": "La 71%, In 16%"}, {"frequency_cm-1": 123, "symmetry": "Ag", "relative_intensity": null, "raman_active": true, "kinetic_energy": "In 66%, S 23%"}, {"frequency_cm-1": 130, "symmetry": "B1u (∥ c)", "relative_intensity": 5, "raman_active": false, "kinetic_energy": "La 73%, S 17%"}, {"frequency_cm-1": 132, "symmetry": "Ag", "relative_intensity": null, "raman_active": true, "kinetic_energy": "La 47%, S 31%, In 22%"}, {"frequency_cm-1": 142, "symmetry": "B2g", "relative_intensity": null, "raman_active": true, "kinetic_energy": "In 49%, La 31%, S 21%"}, {"frequency_cm-1": 145, "symmetry": "B1u (∥ c)", "relative_intensity": 22, "raman_active": false, "kinetic_energy": "S 82%, In 18%"}, {"frequency_cm-1": 151, "symmetry": "Ag", "relative_intensity": null, "raman_active": true, "kinetic_energy": "S 68%, In 22%"}, {"frequency_cm-1": 152, "symmetry": "B3u (∥ a)", "relative_intensity": 96, "raman_active": false, "kinetic_energy": "S 83%"}, {"frequency_cm-1": 159, "symmetry": "Au", "relative_intensity": null, "raman_active": false, "kinetic_energy": "S 96%"}, {"frequency_cm-1": 163, "symmetry": "B2u (∥ b)", "relative_intensity": 100, "raman_active": false, "kinetic_energy": "S 78%, La 16%"}, {"frequency_cm-1": 165, "symmetry": "B3g", "relative_intensity": null, "raman_active": true, "kinetic_energy": "S 100%"}, {"frequency_cm-1": 166, "symmetry": "B1g", "relative_intensity": null, "raman_active": true, "kinetic_energy": "S 87%"}, {"frequency_cm-1": 167, "symmetry": "B2g", "relative_intensity": null, "raman_active": true, "kinetic_energy": "S 88%"}, {"frequency_cm-1": 174, "symmetry": "B1u (∥ c)", "relative_intensity": 19, "raman_active": false, "kinetic_energy": "S 78%, In 17%"}, {"frequency_cm-1": 181, "symmetry": "B3u (∥ a)", "relative_intensity": 11, "raman_active": false, "kinetic_energy": "S 81%"}, {"frequency_cm-1": 184, "symmetry": "B2u (∥ b)", "relative_intensity": 30, "raman_active": false, "kinetic_energy": "S 97%", "motion": "stretches In–S"}, {"frequency_cm-1": 189, "symmetry": "Au", "relative_intensity": null, "raman_active": false, "kinetic_energy": "S 93%", "motion": "stretches In–S"}, {"frequency_cm-1": 192, "symmetry": "Ag", "relative_intensity": null, "raman_active": true, "kinetic_energy": "S 95%"}, {"frequency_cm-1": 203, "symmetry": "B2g", "relative_intensity": null, "raman_active": true, "kinetic_energy": "S 96%"}, {"frequency_cm-1": 217, "symmetry": "B3u (∥ a)", "relative_intensity": 3, "raman_active": false, "kinetic_energy": "S 96%"}, {"frequency_cm-1": 220, "symmetry": "Au", "relative_intensity": null, "raman_active": false, "kinetic_energy": "S 91%", "motion": "stretches In–S"}, {"frequency_cm-1": 224, "symmetry": "B2u (∥ b)", "relative_intensity": 17, "raman_active": false, "kinetic_energy": "S 91%", "motion": "stretches In–S"}, {"frequency_cm-1": 225, "symmetry": "B3g", "relative_intensity": null, "raman_active": true, "kinetic_energy": "S 94%", "motion": "stretches In–S"}, {"frequency_cm-1": 226, "symmetry": "B1g", "relative_intensity": null, "raman_active": true, "kinetic_energy": "S 94%", "motion": "stretches In–S"}, {"frequency_cm-1": 228, "symmetry": "B1u (∥ c)", "relative_intensity": 73, "raman_active": false, "kinetic_energy": "S 66%, In 34%", "motion": "stretches In–S"}, {"frequency_cm-1": 228, "symmetry": "Ag", "relative_intensity": null, "raman_active": true, "kinetic_energy": "S 90%", "motion": "stretches In–S"}, {"frequency_cm-1": 245, "symmetry": "B3u (∥ a)", "relative_intensity": 19, "raman_active": false, "kinetic_energy": "S 93%", "motion": "stretches In–S"}, {"frequency_cm-1": 247, "symmetry": "Ag", "relative_intensity": null, "raman_active": true, "kinetic_energy": "S 88%", "motion": "stretches In–S"}, {"frequency_cm-1": 248, "symmetry": "B2g", "relative_intensity": null, "raman_active": true, "kinetic_energy": "S 86%", "motion": "stretches In–S"}, {"frequency_cm-1": 264, "symmetry": "B1g", "relative_intensity": null, "raman_active": true, "kinetic_energy": "S 95%", "motion": "stretches In–S"}, {"frequency_cm-1": 264, "symmetry": "B3g", "relative_intensity": null, "raman_active": true, "kinetic_energy": "S 95%", "motion": "stretches In–S"}, {"frequency_cm-1": 267, "symmetry": "B1u (∥ c)", "relative_intensity": 0, "raman_active": false, "kinetic_energy": "S 99%"}, {"frequency_cm-1": 277, "symmetry": "B2g", "relative_intensity": null, "raman_active": true, "kinetic_energy": "S 96%"}, {"frequency_cm-1": 281, "symmetry": "B1u (∥ c)", "relative_intensity": 3, "raman_active": false, "kinetic_energy": "S 96%", "motion": "stretches In–S"}, {"frequency_cm-1": 285, "symmetry": "Ag", "relative_intensity": null, "raman_active": true, "kinetic_energy": "S 93%", "motion": "stretches In–S"}, {"frequency_cm-1": 294, "symmetry": "B2g", "relative_intensity": null, "raman_active": true, "kinetic_energy": "S 96%", "motion": "stretches In–S"}, {"frequency_cm-1": 297, "symmetry": "B3u (∥ a)", "relative_intensity": 0, "raman_active": false, "kinetic_energy": "S 93%", "motion": "stretches In–S"}, {"frequency_cm-1": 311, "symmetry": "B1u (∥ c)", "relative_intensity": 2, "raman_active": false, "kinetic_energy": "S 94%", "motion": "stretches In–S"}, {"frequency_cm-1": 319, "symmetry": "Ag", "relative_intensity": null, "raman_active": true, "kinetic_energy": "S 93%", "motion": "stretches In–S"}, {"frequency_cm-1": 323, "symmetry": "B2g", "relative_intensity": null, "raman_active": true, "kinetic_energy": "S 85%", "motion": "stretches In–S"}, {"frequency_cm-1": 323, "symmetry": "B3u (∥ a)", "relative_intensity": 0, "raman_active": false, "kinetic_energy": "S 83%, In 17%", "motion": "stretches In–S"}]}, "ground_state": {"method": "r²SCAN", "program": "dft", "energy_above_hull_meV_per_atom": 20, "magnetic_order": "none"}, "notes_on_the_results": {"notes": ["The second strongest line, at 152 cm⁻¹, is 96% as strong as the strongest, so a small error could make them change places.", "The Born charges, as means over directions and each element's atoms, are 4.36 for La, 3.79 for In and −2.72 for S. A line's dipole needn't follow from the mean Born charges, since their principal values run from −3.33 to −1.92 for S."]}, "run_times": {"this_property": ["r²SCAN DFPT Γ-point phonons, permittivity and Born charges with their ground state (20 atoms, 36 k-points, further k-points of its own for the field's response): 98 s on 16 vCPUs (AMD EPYC)."]}}